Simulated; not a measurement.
{"formula": "YRhCu2", "space_group": "I4/mmm", "property": "orbital make-up of the electronic states", "method": {"name": "r²SCAN, with Löwdin's projections of the states", "program": "our DFT code", "known_error": "In our tests on 61 crystals, our DFT code and VASP agreed within 0.05 eV on a centre and 1 point on a share nine times in ten, but another choice of orbitals often changes a share by 10 to 60% of itself, and typically moves a centre by 0.1 eV, or by 0.3 for an early metal's d and 0.7 for a metal's p."}, "notes": ["Our DFT code projects the states on free atoms' orbitals, made orthogonal by Löwdin's method, and our own script averages over energy, so counts and shares are approximate.", "A shell's centre is the mean energy of the middle 80% of its filled states, over all its element's atoms, and its marks are the means around their 10% and 90% points. Its count includes its share of the bonds, so a formally empty shell has one too.", "Energies are from the Fermi level, and states are counted down to −12 eV, or −17 for Y 4d. A shell may have gaps between its marks, so its centre is a mean and needn't be a level. Weight in a distant band can pull a mark far out, and the centre too.", "Densities of states are of both spins, and are converged to about 5%, except beside narrow peaks and in dips. Those at the Fermi level are averaged over about 0.1 eV, so beside a steep edge they take in its tail.", "The rest of the states lies in shells that aren't named, such as most elements' outer s, or in no orbital, as between the atoms. Most metals' empty p shells aren't projected on, so their neighbours' counts and shares take in part of that weight.", "The d shell of Y is wide enough to take in part of the neighbours' states, so its weight in the filled states and at the Fermi level can be too high."], "values": {"filled_shells": {"Y 4d": {"electrons_per_atom": 2.4, "centre_eV": -2.63, "lower_mark_eV": -4.5, "upper_mark_eV": -0.5}, "Rh 4d": {"electrons_per_atom": 8.5, "centre_eV": -2.09, "lower_mark_eV": -3.8, "upper_mark_eV": -0.9}, "Cu 3d": {"electrons_per_atom": 9.7, "centre_eV": -2.73, "lower_mark_eV": -3.6, "upper_mark_eV": -1.7}}, "states_at_the_fermi_level_per_eV_per_atom": 0.25, "mean_states_per_eV_per_atom_in_ranges_from_the_fermi_level": {"−1.5 to 0 eV": 0.97, "−0.3 to 0 eV": 0.31, "0 to 0.3 eV": 0.22, "0 to 1.5 eV": 0.28}, "shares_at_the_fermi_level_percent": {"Y 4d": 33, "Rh 4d": 21, "Cu 3d": 7, "the rest": 39}, "states_at_the_fermi_level_per_eV_per_atom_of_its_element": {"Y 4d": 0.32, "Rh 4d": 0.21, "Cu 3d": 0.036}}, "structure": {"cell": {"a": 3.857, "c": 8.388}, "sites": [["Y", "2a", 0, 0, 0], ["Rh", "2b", 0, 0, 0.5], ["Cu", "4d", 0, 0.5, 0.25]], "relaxed_in": "r²SCAN", "starting_structure": "a calculated one from the Alexandria database"}, "ground_state": {"method": "r²SCAN", "program": "our DFT code", "energy_above_hull_meV_per_atom": 112, "magnetic_order": "none"}, "notes_on_the_results": {"notes": ["Within 1.5 eV of the Fermi level the density of states, per eV and atom and averaged over about 0.1 eV, is highest (1.76) at −1.30 eV. Within 1.5 eV of the Fermi level it is lowest (0.21) at +0.15 eV."]}, "run_times": {"this_property": ["Our DFT code, r²SCAN single point with density of states (4 atoms, 10×10×10 k-mesh, 19×19×19 k-mesh for the density of states): 28 s on 4 vCPUs (Intel Xeon)."]}}